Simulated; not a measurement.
{"formula": "NdRh3Si2", "space_group": "Imma", "property": "relaxed structure and formation energy", "method": {"name": "r²SCAN", "program": "our DFT code", "known_error": "On compounds of trivalent lanthanides with 4f in the core in our tests, it missed measured volumes by 1.5% and five formation enthalpies by 0.1 eV per atom on average. Its competing phases and elements may have used one too. Put on one zero, their energies agreed within 0.13 meV per atom in nine of ten, but about one magnetic run in fifty ended in another state."}, "notes": ["A learned potential took the relaxation's first steps, and DFT finished it. No distortion of lower symmetry was looked for, except any that an order of spins or orbitals brings, so the crystal may be unstable against one.", "The hull is built from a list of measured and predicted phases of these elements, in the same method. Most of those were relaxed by a learned potential and then loosely by DFT, which in a few left the potential's cell as it was.", "The states at the Fermi level are averaged over about 0.1 eV.", "A label such as Rh1 counts that element's sites, in the structure's order.", "The formation energy is relative to double hcp Nd, fcc Rh and diamond Si.", "Nd is calculated as trivalent, with its 4f electrons held in the core, so their moment and levels are left out. Its PAW file is pslibrary's, regenerated with an added f projector that was set by agreement with VASP.", "Holding 4f in the core leaves false steps in formation energy from one lanthanide to the next. The energy above the hull mostly cancels these steps. A frozen 4f shell overstates the lanthanides' contraction. In our r²SCAN tests against measured cells, insulators' volumes were typically 2% too large with Pr or Nd and 1 to 2% too small with Dy to Tm, against 0.5% too large with Y, La or Lu."], "caution": "Some of these results are doubtful; see the notes after them.", "structure": {"cell": {"a": 7.145, "b": 9.707, "c": 5.584}, "sites": [["Nd", "4e", 0, 0.25, 0.712], ["Rh", "4c", 0.25, 0.25, 0.25], ["Rh", "8f", 0.2834, 0, 0], ["Si", "8h", 0, 0.0778, 0.1979]], "relaxed_in": "r²SCAN", "before_relaxation": {"source": "a calculated one from the Materials Project", "space_group": "Imma", "cell": {"a": 7.152, "b": 9.709, "c": 5.585}, "sites": [["Nd", "4e", 0, 0.25, 0.7117], ["Rh", "4c", 0.25, 0.25, 0.25], ["Rh", "8f", 0.2832, 0, 0], ["Si", "8h", 0, 0.0782, 0.1981]]}}, "values": {"formation_energy_eV_per_atom": -1.113, "energy_above_hull_meV_per_atom": 0, "band_gap_eV": 0.0, "states_at_fermi_level_per_eV_per_atom": 0.16, "unenhanced_sommerfeld_coefficient_mJ_per_K2_per_mol_of_atoms": 0.38, "density_g_per_cm3": 8.73, "volume_Å3_per_atom": 16.14, "magnetic_order_without_4f_moments": "none", "dimensions_of_bonding": 3, "is_polar": false, "nearest_neighbours_Å": {"Rh–Si": 2.41, "Nd–Rh": 3.11}, "neighbours": {"Nd": "12 Rh at 3.11 to 3.55 Å, 6 Si (2 at 3.19, 2 at 3.22 and 2 at 3.32 Å) and 2 Nd at 3.60 Å", "Rh1": "4 Si at 2.46 Å, 4 Rh at 2.81 Å and 4 Nd (2 at 3.14 and 2 at 3.50 Å)", "Rh2": "4 Si (2 at 2.41 and 2 at 2.43 Å), 5 Rh (2 at 2.81, 2 at 2.83 and 1 at 3.10 Å) and 4 Nd (2 at 3.11 and 2 at 3.55 Å)", "Si": "6 Rh (2 at 2.41, 2 at 2.43 and 2 at 2.46 Å), 1 Si at 2.68 Å and 3 Nd (1 at 3.19, 1 at 3.22 and 1 at 3.32 Å)"}, "lowest_mixture_of_other_formulas": [{"formula": "NdRh6Si4", "space_group": "P-6m2", "share_of_atoms": 0.458, "formation_energy_eV_per_atom": -1.031, "structure_is_from": "OQMD"}, {"formula": "NdRh2Si", "space_group": "Cmcm", "share_of_atoms": 0.333, "formation_energy_eV_per_atom": -1.062, "structure_is_by_analogy": true}, {"formula": "NdRh2Si2", "space_group": "I4/mmm", "share_of_atoms": 0.208, "formation_energy_eV_per_atom": -1.158, "structure_is_from": "the Materials Project"}], "energy_above_that_mixture_meV_per_atom": -46}, "notes_on_the_results": {"notes": ["Learned potentials relaxed some other structures of this formula and put them higher, and DFT didn't calculate them, so one may still be lower. The nearest is in space group P6/mmm, and is estimated to lie about 35 meV per atom higher.", "The relaxed crystal is itself among the listed phases, one from the Materials Project, and the Materials Project or the COD lists a sample in its space group.", "No lower state came from starting with parallel spins.", "Its electrons could fill whole bands, but these overlap the next by at least 0.87 eV."]}, "run_times": {"relaxation_and_ground_state": ["The learned potential PET-OMat, first guess at the structure, which DFT may not use (12 atoms): 8 s on 4 vCPUs (AMD EPYC).", "Our DFT code, r²SCAN single point, 4 runs (12 atoms): from 10 s (160 k-points, light settings) to 19 s (160 k-points, spin-polarised, light settings) on 4 vCPUs (AMD EPYC), summing to 60 s.", "Our DFT code, r²SCAN single point (12 atoms, 576 k-points): 32 s on 16 vCPUs (Intel Xeon).", "Our DFT code, r²SCAN relaxation (12 atoms, 192 k-points, 5 steps): 11 s on 16 vCPUs (AMD EPYC).", "Our DFT code, r²SCAN single point with band energies (12 atoms, 240 k-points, bands at 188 k-points): 16 s on 16 vCPUs (AMD EPYC).", "Together these used 20 vCPU-minutes."]}}